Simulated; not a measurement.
{"material": "amorphous In₀.₈La₀.₂O₁.₅ on monolayer MoTe₂", "family": "amorphous insulators on monolayer channels", "design": {"channel": "MoTe2", "host": "In", "guest": "La", "share": 0.2, "nitrogen": 0}, "what": "band alignment of amorphous In₀.₈La₀.₂O₁.₅ and monolayer MoTe₂, as the mean of 16 stacks", "method": "A stack is periodic, with one perfect trigonal prismatic sheet of 12 formula units between the two faces of a film of the insulator. The film was melted and quenched alone by the learned potential PET-MAD, with every mass set to 25 u, and four hydrogens on each face, which extra anions balance (two H₂O in an oxide). Restraints kept it within 21 Å, the anions apart, and each hydrogen on an anion near its face. That potential, with D3's dispersion, laid the sheet on the film and set the stack's height. Then r²SCAN+rVV10 relaxed its atoms for up to about eight steps at Γ, and r²SCAN at one other k-point lined up the sheet and the film's middle by the potentials at their atoms. The insulator's edges are medians over 6 cells of the glass alone, which PET-MAD quenched and r²SCAN relaxed. They are from PBE0 with 1/ε∞ of exact exchange, in one snapshot of PET-MAD's zero-point and 300 K vibrations. The sheet is cut from the 2H crystal, as r²SCAN+rVV10 relaxes that. Its edges are the free sheet's in HSE06, each moved as spin–orbit coupling moves r²SCAN's. The code is our DFT code, but for the crystal, the spin–orbit shifts and the glass's ε∞, which are VASP's. The optical permittivity is from r²SCAN in VASP.", "check_against_measurements": {"summary": "This method failed its check, against 20 barriers for holes by photoemission on MoS₂ and WS₂ of one or more layers. A change of insulator was 1.31 eV off (root mean square), where 0.5 was allowed and predicting no change gives 1.28. The values were 1.0 eV off, and the worst, one each of TiO₂ and ZnO, 2.5 eV. Three changes of channel on silica were 0.95 eV off, against 0.57. Six conduction edges by internal photoemission were from 0.4 eV too low to 1.4 eV too high. These figures are from before hydrogen was tethered to the anions in the melt. The channel's gap, which the barrier for electrons subtracts, is unchecked, as are the density, the permittivity and the bonds.", "properties": {}}, "caveats": ["The barriers rest on the dipoles of the film's faces, which the potential and the assumed amount of hydrogen set, and the standard errors leave that out. The potential feels no long-range field, and nothing keeps a film unpolarised. So a stack's barriers are for the film's middle, between faces whose own can differ by 2 eV. An insulator that is grown on a sheet may meet it quite differently, and its screening of the sheet's gap isn't included.", "A stack has a gap if r²SCAN gives it over 0.3 eV at its one k-point. The others are averaged in, and the mean is unsound if they are the majority.", "By our own rule, a cell is partly crystallised if its cations' strongest Bragg peak is over half a perfect crystal's. Glassy ones have 0.15 to 0.4 of it, and some lie between.", "The hybrid's gaps of these glasses can miss those of real films by about 2 eV either way. Silica's is 9.9 eV against a measured 8.9 (Afanas'ev and Stesmans, 2000).", "The quick quench leaves defects in some films, such as molecules of water, or silicon with under four anions."], "percent_of_stacks_with_a_gap": 100.0, "channel_gap_ev": 1.373, "values": {"electron_barrier_ev": 0.03, "hole_barrier_ev": 1.776, "insulator_gap_ev": 3.179, "density_g_cm3": 6.433, "optical_permittivity": 4.25}, "standard_errors_of_sampling": {"electron_barrier_ev": 0.069, "hole_barrier_ev": 0.07, "insulator_gap_ev": 0.043, "density_g_cm3": 0.035, "optical_permittivity": 0.021}, "standard_deviation_between_stacks_ev": 0.253, "with_the_glass_edges_from": {"r2scan": {"electron_barrier_ev": -0.412, "hole_barrier_ev": 0.887}, "hse06": {"electron_barrier_ev": -0.196, "hole_barrier_ev": 1.608}, "dielectric_dependent_pbe0_at_rest": {"electron_barrier_ev": 0.089, "hole_barrier_ev": 1.918}}, "partly_crystallised_but_counted_with_the_rest": {"stacks": "0 of 16", "cells_of_the_glass": "0 of 6"}, "estimate_for_four_sheets": {"how": "No such stack was calculated. Four free sheets' edges are placed by the potentials at their outermost sheet's atoms, in the monolayer's line-up. They are from a 6×6 k-mesh, which can widen the gap by about 0.1 eV.", "electron_barrier_ev": 0.05, "hole_barrier_ev": 1.769, "channel_gap_ev": 1.36}, "definitions": "The barrier for holes is the channel's valence edge less the insulator's, and that for electrons is the insulator's conduction edge less the channel's. By our own rule, the glass's valence edge passes over one filled level for every 20 anions, which in oxides usually puts it 0.2 to 0.7 eV under the highest, and with nitrogen can put it further. Its conduction edge passes over up to as many empty levels that are spread over fewer than ten atoms.", "run_times": ["r²SCAN and HSE06 on the channel in our DFT code, 2 runs (3 to 12 atoms): 17 to 235 s each on 16 vCPUs (AMD EPYC, Intel Xeon).", "melt, quench and vibrations of the glass with PET-MAD, 6 runs (110 atoms): 834 to 1,153 s each on 4 vCPUs (Intel Xeon).", "r²SCAN relaxation of the glass in our DFT code, 6 runs (110 atoms): 163 to 472 s each on 16 vCPUs (AMD EPYC, Intel Xeon).", "levels of the glass in our DFT code, once with HSE06 and twice with dielectric-dependent PBE0, 6 runs (110 atoms): 335 to 518 s each on 16 vCPUs (AMD EPYC).", "melt and quench of the film with PET-MAD, 16 runs (162 atoms): 1,438 to 3,337 s each on 4 vCPUs (AMD EPYC, Intel Xeon).", "relaxation of the sheet on the film with PET-MAD and D3, 16 runs (198 atoms): 345 to 1,039 s each on 4 vCPUs (AMD EPYC, Intel Xeon).", "r²SCAN+rVV10 relaxation of the stack in our DFT code, 16 runs (198 atoms): 108 to 291 s each on 16 vCPUs (AMD EPYC, Intel Xeon)."]}